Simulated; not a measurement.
{"formula": "Ca2Ni4RhAs3", "space_group": "P-4m2", "property": "electric field gradients and quadrupole couplings", "method": {"name": "r²SCAN", "program": "our DFT code", "known_error": "In our tests on 74 crystals, none a known magnet or with a U, 83 quadrupole couplings lay typically 10% from the measured ones, but small ones can be far off, and in four salts with nearly degenerate d orbitals Fe's Mössbauer splittings were mostly 1.6 to 3 times too large."}, "notes": ["The gradients are for atoms at rest. Vzz is the tensor's principal value of largest size. A coupling is the size of eQVzz/h, for the isotope's tabulated quadrupole moment Q (Stone, IAEA, INDC(NDS)-0833, 2021). A site's number counts its element's sites in the structure's order.", "The gradients are those of the magnetic state, whose order, uneven filling of the orbitals or slight distortion can give a site a gradient or an asymmetry that the structure's symmetry forbids. Where it makes a site's atoms differ, the largest is given. An NQR line leaves out the hyperfine field of that order, which would split it."], "caution": "Some of these results are doubtful; see the notes after them.", "structure": {"cell": {"a": 4.032, "c": 9.796}, "sites": [["Ca", "2g", 0, 0.5, 0.2484], ["Ni", "1a", 0, 0, 0], ["Ni", "1b", 0.5, 0.5, 0], ["Ni", "2g", 0, 0.5, 0.634], ["Rh", "1c", 0.5, 0.5, 0.5], ["As", "1d", 0, 0, 0.5], ["As", "2g", 0, 0.5, 0.8707]], "relaxed_in": "r²SCAN", "starting_structure": "a calculated one from the Alexandria database"}, "values": {"sites": {"Ca": {"Vzz_1e21_V_per_m2": -0.67, "asymmetry": 0.5, "isotope": "43Ca", "quadrupole_coupling_size_MHz": 0.664, "highest_NQR_line_MHz": 0.139}, "Ni1": {"Vzz_1e21_V_per_m2": 0.93, "asymmetry": 0.0, "isotope": "61Ni", "quadrupole_coupling_size_MHz": 3.63, "highest_NQR_line_MHz": 1.82}, "Ni2": {"Vzz_1e21_V_per_m2": 1.68, "asymmetry": 0.0, "isotope": "61Ni", "quadrupole_coupling_size_MHz": 6.6, "highest_NQR_line_MHz": 3.3}, "Ni3": {"Vzz_1e21_V_per_m2": 0.93, "asymmetry": 0.91, "isotope": "61Ni", "quadrupole_coupling_size_MHz": 3.64, "highest_NQR_line_MHz": 2.06}, "Rh": {"Vzz_1e21_V_per_m2": 1.87, "asymmetry": 0.0}, "As1": {"Vzz_1e21_V_per_m2": -4.19, "asymmetry": 0.0, "Vzz_axis": "along c", "isotope": "75As", "quadrupole_coupling_size_MHz": 31.5, "highest_NQR_line_MHz": 15.8}, "As2": {"Vzz_1e21_V_per_m2": 0.95, "asymmetry": 0.9, "Vzz_axis": "at right angles to c", "isotope": "75As", "quadrupole_coupling_size_MHz": 7.17, "highest_NQR_line_MHz": 4.04}}}, "ground_state": {"method": "r²SCAN", "program": "our DFT code", "energy_above_hull_meV_per_atom": 88, "magnetic_order": "antiferromagnetic", "kind_of_order_is_decided_in_this_method": false}, "notes_on_the_results": {"notes": ["By Löwdin's projections, As1's p orbital along the axis of Vzz holds 1.31 electrons, and the two across it 1.26 each on average; As2's p orbital along the axis of Vzz holds 1.33 electrons, and the two across it 1.33 each on average. These counts move charge from anions to cations, so they compare only between sites with like neighbours, and to about 0.03 electron. In our tests an imbalance of under 0.2 electron followed the gradient poorly.", "The gradient at Ni1, Ni2 and Ni3 is less sure than the known error says. In our repeats of gradients over 0.3 × 10²¹ V/m² that passed our other checks, our DFT code's and VASP's sizes differed by over a quarter at 17 of 48 sites of Ni and 12 of 44 of Ir, against 4% of all others.", "At Ca, Ni1, Ni2, Ni3 and Rh, a coarser mesh of k-points may change the gradient by up to a quarter, or by 0.04 × 10²¹ V/m² where it is small.", "Where the asymmetry is near 1, Vzz's sign and axis say little.", "The remaining notes are on the crystal's structure and ground state.", "The magnetic order is undecided, since the lowest states are too close to rank with confidence. DFT often gives a metal weak moments that the real one lacks, so this one's may not be real.", "The ground state leaves out spin–orbit coupling, which is strong on Rh, and can change or remove the moments, and with them the order and any gap."]}, "run_times": {"this_property": ["Our DFT code, r²SCAN single point with electric field gradients, 2 runs (20 atoms, spin-polarised): 58 s (288 k-points) and 89 s (576 k-points) on 16 vCPUs (AMD EPYC).", "Our DFT code, r²SCAN single point (20 atoms, 288 k-points, spin-polarised): 64 s on 16 vCPUs (AMD EPYC).", "Together these used 56 vCPU-minutes."]}}